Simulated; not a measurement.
{"formula": "BaSrZnGe", "space_group": "F-43m", "property": "optical response and colour of a metal", "method": {"name": "r²SCAN", "program": "dft", "known_error": "In our tests on 21 metals, its reflectance near 633 nm missed the measured one by 4 percentage points in the median, but by 19 to 28 in copper, TiN and AuAl₂, and in an earlier test by 38 in VN."}, "notes": ["The spectrum is that of independent particles, without local fields or spin–orbit coupling. The free electrons' damping isn't calculated, but taken as 0.1 eV. The transitions between bands are smeared by 0.1 eV, and their lifetimes, which would smooth peaks and dips, are left out.", "A reflectance is a flat surface's at normal incidence, and the colour is that of its mirror reflection in daylight. They and ε are means over polarisations. The film is free-standing and has that mean ε, and the sunlight is AM1.5G. The sphere is far smaller than the wavelength, and a value for a range is a mean over photon energy. The dip is the lowest clear local minimum from 390 to 750 nm, and its place is only rough."], "caution": "Some of these results are doubtful; see the notes after them.", "structure": {"cell": {"a": 7.905}, "sites": [["Ba", "4a", 0, 0, 0], ["Sr", "4b", 0.5, 0.5, 0.5], ["Zn", "4c", 0.25, 0.25, 0.25], ["Ge", "4d", 0.75, 0.75, 0.75]], "relaxed_in": "r²SCAN", "starting_structure": "a calculated one from the Alexandria database"}, "values": {"unscreened_plasma_energy_of_free_electrons_eV": null, "lowest_plasmon_eV": null, "interband_onset_eV": null, "reflectance_percent": {"450 nm": 68, "550 nm": 56, "633 nm": 53, "650 nm": 54}, "permittivity_at_633_nm": {"ε1": -1.7, "ε2": 17}, "dip_in_reflectance": {"wavelength_nm": 610, "reflectance_percent": 52}, "interband_ε2": {"0.5 eV": 105, "0.75 eV": 54, "1 eV": 26, "1.25 eV": 39, "1.5 eV": 19, "2 eV": 17, "3 eV": 5.2, "5 eV": 6.4}, "plasmonic_quality_−ε1/ε2_at_633_nm": 0.1, "colour_CIELAB": {"L*": 80, "a*": -2, "b*": -10, "C*": 10}, "sunlight_absorbed_by_an_opaque_piece_percent": 40, "daylight_through_a_10_nm_film_percent": 23, "absorption_of_a_small_sphere_in_water_um2_per_um3": {"400 to 700 nm": 20, "700 to 1350 nm": 5.9}, "mean_interband_ε2_from_800_to_2500_nm": 46}, "ground_state": {"method": "r²SCAN", "program": "dft", "energy_above_hull_meV_per_atom": 128, "magnetic_order": "none"}, "notes_on_the_results": {"notes": ["In this method it is a semimetal, whose few free carriers depend on how the Fermi level is smeared. Their plasma energy comes out about 1.1 eV, which is too rough to count as a value, and the plasmon gets none either.", "Up to 8 eV, the mean ε₂ of the transitions between bands has local peaks of 122 at 0.6 eV and 6.7 at 4.9 eV. It is already over 1 at 0.3 eV, the lowest energy that is looked at, so no onset is given.", "Between 0.5 and 5 eV, a small sphere of it in water absorbs with its most prominent peak at 3.86 eV, where its cross-section for each volume is 125 μm² per μm³ and ε is −2.5 + 3.0i. The sphere's plasmon needs ε₁ near −3.5 and a small ε₂.", "The remaining notes are on the crystal's structure and ground state.", "The ground state's bands, in r²SCAN, touch or overlap only slightly, and that functional can close a real gap."]}, "run_times": {"this_property": ["r²SCAN single point with independent-particle optics (4 atoms, 8×8×8 k-mesh, 67 bands, k·p interpolation between the k-points): 22 s on 4 vCPUs (AMD EPYC)."]}}